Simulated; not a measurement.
{"formula": "SrSe", "space_group": "Fm-3m", "property": "the optical frequencies, with the atoms that move in each", "method": {"name": "lattice dynamics at Γ, starting from the crystal as relaxed in BLYP", "program": "our DFT code", "run_in": "BLYP", "as_run": ["Our DFT code calculated the vibrations at Γ by perturbation theory in BLYP, for the relaxed crystal."], "in_general": "The harmonic frequencies at the zone centre of the primitive cell are calculated in the ground state's own method and magnetic order, for a metal or an insulator. They leave out the longitudinal shift, anharmonicity and the rest of the zone, so they can't show that a crystal is stable. Against 15 or more crystals' measurements, r²SCAN's and HSE06's highest frequency was typically 2 or 3% off, more if soft. Our DFT code gives the force constants, or VASP the forces on displaced atoms, from which our own scripts take them. The scripts impose the crystal's symmetry and the acoustic sum rule, and find the modes."}, "notes": ["Our DFT code calculated the vibrations at Γ by perturbation theory in BLYP, for the relaxed crystal."], "structure": {"cell": {"a": 6.392}, "sites": [["Sr", "4a", 0, 0, 0], ["Se", "4b", 0.5, 0.5, 0.5]], "relaxed_in": "BLYP", "starting_structure": "a measured one from the Crystallography Open Database"}, "values": {"lowest_optical_vibration_at_Γ_in_cm⁻¹": 117, "highest_vibration_at_Γ_without_the_longitudinal_shift_in_cm⁻¹": 117}, "notes_on_the_results": {"notes": ["Optical vibrations at Γ in cm⁻¹: 117 (×3). Its kinetic energy is 53% Se and 47% Sr. In a polar crystal these are the transverse frequencies.", "Each element's frequency in cm⁻¹, if one of its atoms moved in every primitive cell, all in step, with the other atoms held, as a root mean square over sites and directions: Sr 81 and Se 85. The root mean square of all the frequencies at Γ, with the three acoustic ones as zero, is 83 cm⁻¹."]}, "run_times": {"this_calculation": ["Our DFT code, BLYP DFPT Γ-point phonons with their ground state (2 atoms, 6×6×6 k-mesh): 3 s on 4 vCPUs (Intel Xeon)."]}}